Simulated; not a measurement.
{"formula": "Cr4As3", "space_group": "Cm", "property": "vacancy", "of": {"defect": "As vacancy", "site": ["As", "2a", 0.6364, 0, 0.4847], "charge": 0}, "method": {"name": "r²SCAN supercell, relaxed in a fixed cell", "program": "dft", "known_error": "In 25 pure metals the vacancy's energy was 0.3 eV from the measured one on average and up to 1.1 eV off; no alloy or metallic compound was checked, and of magnetic compounds only two oxides, whose O vacancies were 0.3 and 0.9 eV too high."}, "notes": ["It is in an antiferromagnetic supercell of 84 atoms that repeats every 11.0 Å.", "In the compound the chemical potential of As is at most its element's, and wherever it is lower, the vacancy costs less by as much.", "An element's sites are numbered in the order in which the structure lists them.", "The remaining notes are on the crystal's structure and ground state.", "r²SCAN puts the magnetic metals Cr, Fe and Co too low in energy beside many of their compounds, so one that has been made can seem unstable, most of all where that element is among its competing phases.", "r²SCAN can give a metal moments that are too large, or that the real one lacks, and can choose the wrong order.", "r²SCAN's large moments on Cr made several metals' volumes over 5% too large in our tests."], "caution": "The crystal's structure or ground state is in some doubt; see the notes after the results.", "values": {"formation_energy_with_its_atom_put_in_its_element_eV": 2.26, "the_same_with_no_atom_moved_eV": 2.33, "element_as": "black As (space group Cmce, not its usual form)", "change_of_net_moment_muB": 0.6}, "structure": {"cell": {"a": 13.219, "b": 3.666, "c": 9.671, "beta": 103.64}, "sites": [["Cr", "2a", 0, 0, 0], ["Cr", "2a", 0.0008, 0, 0.5097], ["Cr", "2a", 0.223, 0, 0.654], ["Cr", "2a", 0.3509, 0, 0.0442], ["Cr", "2a", 0.4364, 0, 0.7728], ["Cr", "2a", 0.5667, 0, 0.214], ["Cr", "2a", 0.6565, 0, 0.9545], ["Cr", "2a", 0.7757, 0, 0.3352], ["As", "2a", 0.0716, 0, 0.7779], ["As", "2a", 0.1889, 0, 0.1516], ["As", "2a", 0.3605, 0, 0.5064], ["As", "2a", 0.6364, 0, 0.4847], ["As", "2a", 0.8137, 0, 0.8389], ["As", "2a", 0.936, 0, 0.2311]], "relaxed_in": "r²SCAN", "starting_structure": "a measured one from the Crystallography Open Database"}, "ground_state": {"method": "r²SCAN", "program": "dft", "energy_above_hull_meV_per_atom": 40, "magnetic_order": "antiferromagnetic"}, "notes_on_the_results": {"notes": ["Of the sites that DFT relaxed, the cheapest is As4.", "Relaxing moves the nearest atoms: 6 Cr by between 0.08 Å inwards and 0.05 Å outwards.", "A learned potential (PET-OMat) gave DFT its first guesses. It also pushed the atoms around this vacancy to look for other minima, and the lowest that it reached in that way led DFT to the same energy as another starting structure. Also relaxed: As1, 0.14 eV higher (its largest move is Cr's 0.12 Å); As2, 0.25 eV higher (its largest move is Cr's 0.12 Å); As6, 0.28 eV higher (its largest move is Cr's 0.08 Å); As3, 0.37 eV higher; As5, 0.45 eV higher. Part of that comparison is only on the relaxation's coarser k-points.", "The remaining notes are on the crystal's structure and ground state.", "Its volume ends 7% larger than in the measured structure from which it began, which is beyond the usual error.", "An estimate puts this formula's other structure higher. It rests on a stored DFT result in the DFT code's r²SCAN.", "Against the structure on which the magnetic orders were first compared, the lowest one's relaxation strains the crystal by up to 3.5% and shifts atoms by up to 0.11 Å."]}, "run_times": {"this_property": ["The learned potential PET-OMat, relaxations of a supercell with a vacancy (83 atoms, 6 defect positions): 3.4 min on 16 vCPUs (AMD EPYC).", "r²SCAN relaxation in a fixed cell, 12 runs (16 k-points, spin-polarised): from 2.4 min (83 atoms, 5 steps) to 9.2 min (83 atoms, 14 steps) on 16 vCPUs (AMD EPYC), summing to 55 min.", "r²SCAN single point, 11 runs (spin-polarised): from 25 s (28 atoms, 48 k-points) to 8.2 min (83 atoms, 120 k-points) on 16 vCPUs (AMD EPYC), summing to 32 min.", "Together these used 24 vCPU-hours.", "Its runs, timed or not, include those on the perfect crystal, but not any shared ones behind its element's energy."]}}